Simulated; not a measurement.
{"formula": "La2Cu4Zn3Ga", "space_group": "P-4m2", "property": "optical response and colour of a metal", "method": {"name": "r²SCAN", "program": "dft", "known_error": "In our tests on 21 metals, its reflectance near 633 nm missed the measured one by 4 percentage points in the median, but by 19 to 28 in copper, TiN and AuAl₂, and in an earlier test by 38 in VN."}, "notes": ["The spectrum is that of independent particles, without local fields or spin–orbit coupling. The free electrons' damping isn't calculated, but taken as 0.1 eV. The transitions between bands are smeared by 0.1 eV, and their lifetimes, which would smooth peaks and dips, are left out.", "A reflectance is a flat surface's at normal incidence, and the colour is that of its mirror reflection in daylight. They and ε are means over polarisations. The film is free-standing and has that mean ε, and the sunlight is AM1.5G. The sphere is far smaller than the wavelength, and a value for a range is a mean over photon energy.", "r²SCAN puts the filled d bands of Cu too high, so any transitions from them begin too low, in a true metal by some tenths of an eV. r²SCAN misplaces the f levels of La, so the transitions from or to them are unreliable.", "The lowest plasmon is taken as the first energy at which ε₁ rises through zero with an ε₂ under 2, or under 5 if that zero is sharp. The strongest peak of energy loss can lie far higher. Over 8 eV ε₁ often grazes zero, so the plasmon can be many eV wide, and another zero could have counted. Its energy hasn't been tested against measurement."], "values": {"unscreened_plasma_energy_of_free_electrons_eV": 3.85, "least_unscreened_plasma_energy_over_polarisations_eV": 3.15, "polarisation_of_plasmon_and_onset": "across c", "lowest_plasmon_eV": 12.33, "interband_onset_eV": null, "reflectance_percent": {"450 nm": 57, "550 nm": 66, "633 nm": 69, "650 nm": 70}, "permittivity_at_633_nm": {"ε1": -13, "ε2": 15}, "interband_ε2": {"0.5 eV": 98, "0.75 eV": 64, "1 eV": 51, "1.25 eV": 38, "1.5 eV": 24, "2 eV": 14, "3 eV": 6.5, "5 eV": 6.2}, "plasmonic_quality_−ε1/ε2_at_633_nm": 0.82, "colour_CIELAB": {"L*": 85, "a*": 0, "b*": 8, "C*": 8}, "sunlight_absorbed_by_an_opaque_piece_percent": 31, "daylight_through_a_10_nm_film_percent": 31, "width_of_hyperbolic_range_eV": 0.0, "absorption_of_a_small_sphere_in_water_um2_per_um3": {"400 to 700 nm": 26, "700 to 1350 nm": 3.7}, "mean_interband_ε2_from_800_to_2500_nm": 52}, "structure": {"cell": {"a": 4.376, "c": 9.489}, "sites": [["La", "2g", 0, 0.5, 0.2448], ["Cu", "1a", 0, 0, 0], ["Cu", "1b", 0.5, 0.5, 0], ["Cu", "2g", 0, 0.5, 0.6258], ["Zn", "1c", 0.5, 0.5, 0.5], ["Zn", "2g", 0, 0.5, 0.8825], ["Ga", "1d", 0, 0, 0.5]], "relaxed_in": "r²SCAN", "starting_structure": "a calculated one from the Alexandria database"}, "ground_state": {"method": "r²SCAN", "program": "dft", "energy_above_hull_meV_per_atom": 53, "magnetic_order": "none"}, "notes_on_the_results": {"notes": ["The free electrons' plasma energy is 3.85 eV (4.2 across c and 3.2 along c). The plasmon is given for light polarised across c, where the crystal conducts best. That polarisation's ε₁ first rises through zero at 3.50 eV, but with an ε₂ of 6.1 that is too damped to count as a plasmon. The lowest zero that is sharp, or has little loss, is the plasmon at 12.33 eV.", "Up to 8 eV, the mean ε₂ of the transitions between bands has a local peak of 8.9 at 4.2 eV. For light polarised across c, the ε₂ of the transitions between bands is already over 1 at 0.3 eV, the lowest energy that is looked at, so no onset is given. A clear window, in which it stays under 1 just above the plasmon, is looked for only where the plasmon lies under 5 eV.", "At 633 nm, depending on the polarisation, it reflects 67% across c and 75% along c, a contrast of 8 points.", "Between 0.5 and 5 eV, a small sphere of it in water absorbs with its most prominent peak at 2.95 eV, where its cross-section for each volume is 51 μm² per μm³ and ε is −3.4 + 5.5i for the polarisation that absorbs most. By 5 eV that cross-section has risen further, to 83. The sphere's plasmon needs ε₁ near −3.5 and a small ε₂.", "From 3.51 eV to 3.93 eV, ε₁ is negative for one polarisation and positive for another, and that is the widest of several such stretches. But to count as hyperbolic it has to be larger in size than ε₂ in both, and no such range is 0.05 eV wide. Within that stretch it comes nearest at 3.68 eV, where ε is 0.86 + 7.4i across c and −1.9 + 7.1i along c."]}, "run_times": {"this_property": ["r²SCAN single point with independent-particle optics (10 atoms, 300 k-points, 75-point k-mesh for the optics, 154 bands, k·p interpolation between the k-points): 93 s on 4 vCPUs (AMD EPYC)."]}}